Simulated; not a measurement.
{"formula": "SnGe3O8", "space_group": "Immm", "property": "point defect", "of": {"defect": "Sb on Sn's site"}, "method": {"name": "HSE06 supercell at one k-point, with the atoms relaxed from where r²SCAN left them after a search in PBEsol, and corrected for its size, with r²SCAN's changes of energy in a larger supercell of 252 atoms", "program": "VASP 6.6.1, with our DFT code for the band gap and the permittivities, and pydefect 0.10.1 for the correction", "known_error": "Twenty donors' levels were 0.13 eV from measured ones on average, but the eight deeper than 0.1 eV were 0.3 off and the worst 1.2; those tests had no larger supercell and no relaxation in the hybrid."}, "notes": ["Charges from +1 to −1 were calculated, in a supercell of 96 atoms whose images lie 10.8 Å apart. There, at one mean-value k-point, away from Γ, VASP relaxed eight defect structures with PBEsol, and then, with r²SCAN, the best at each charge that the defect held. A relaxation stops, often at its first step in the second functional, once it is predicted to gain under 4 meV more in the first or 8 meV in the second, and that gain is counted. One that runs out of steps may have up to 50 meV left. The size correction (after Kumagai and Oba) uses a static permittivity of 10.8 to 19.6 by axis.", "Only the nearest neighbours are listed, so longer bonds may be left out.", "The remaining notes are on the crystal's structure and ground state.", "The gap of an oxide of Zn, Cd, In or tetravalent Sn in r²SCAN is often half the real one."], "caution": "Some of these results are doubtful; see the notes after them.", "values": {"host_band_gap_eV": 3.3, "stable_charges": [1, 0], "further_charges_may_be_stable": true, "transition_levels": [{"charges": "+1/0", "above_valence_band_eV": 3.28, "below_conduction_band_eV": 0.02, "kind": "shallow donor"}]}, "structure": {"cell": {"a": 5.914, "b": 6.322, "c": 6.424}, "sites": [["Sn", "2a", 0, 0, 0], ["Ge", "2b", 0, 0.5, 0.5], ["Ge", "4f", 0.2527, 0.5, 0], ["O", "4i", 0, 0, 0.3144], ["O", "4j", 0.5, 0, 0.3107], ["O", "8n", 0.2667, 0.1998, 0]], "relaxed_in": "r²SCAN", "starting_structure": "an ordered model of a disordered alloy, made by putting other elements into a structure from the Materials Project or the Crystallography Open Database and relaxing it with the learned potential PET-OMat"}, "ground_state": {"method": "r²SCAN", "program": "our DFT code", "energy_above_hull_meV_per_atom": 42, "magnetic_order": "none"}, "notes_on_the_results": {"notes": ["VASP then relaxed the perfect cell and two of the defect's structures in HSE06, on the same lattice. The perfect cell's atoms hardly moved. The valence-band top is the perfect cell's highest level, moved by r²SCAN's step from its k-point to the true top. The gap of 3.30 eV is HSE06's by our DFT code on r²SCAN's structure, plus the 0.02 eV by which relaxing widened it at the cell's k-point. These values leave out spin–orbit coupling, which hardly changes the ground state's gap.", "With r²SCAN, VASP also relaxed the states that are stable or nearly so in a larger supercell, of 252 atoms whose images lie 14.1 Å apart, and corrected them likewise. That changed their energies by 0.00 eV at +1. HSE06 wasn't run in that cell, and its energies at those charges are given the same changes.", "As the Fermi level rises through the gap, the defect's charge goes from +1 to 0. (+1/0) is shallow: no deeper state of its electron was found, and a hydrogen-like model with a calculated band mass of 0.25 free-electron masses binds it by roughly 0.017 eV. No negative state was found to be stable in the gap.", "Counting from the valence-band top, the study from r²SCAN's energies, in HSE06's gap of 3.28 eV on r²SCAN's structure, has (+1/0) shallow, about 0.017 eV from the conduction-band bottom by a hydrogen-like model.", "At a charge of +1, it has 6 O at 1.96 Å, where Sn had 6 O at 2.02 Å.", "In HSE06 some of the charge is in a band at a charge of 0, so that state is left out.", "The defect's own relaxation in HSE06 gained 0.01 eV at +1.", "At a charge of −1 the extra electrons spread widely from each of the search's usual starting structures that settled in PBEsol, whose conduction band lies too low. So four distorted starting structures were relaxed again at a k-point where that band lies 0.73 eV higher. None gave a settled structure with those electrons localised in the gap. A DX centre isn't ruled out.", "These further numbers aren't settled. A state at a charge of 0 isn't counted, since some of the charge is in a band. If it is counted, then by HSE06's own states, at +1 and 0, (+1/0) lies 0.69 eV inside the conduction band. The energy of so spread an electron depends on the cell. At its one k-point, the perfect crystal's lowest empty level lies 1.05 eV above the conduction-band bottom, and the electron gains up to 0.14 eV by exchange with itself.", "A shallow level's depth isn't the hybrid's own, since the model takes its mass and permittivity from the study in r²SCAN. HSE06 often makes so wide a gap too narrow, by a few tenths of an eV or, in the widest, by over 2 eV, so levels may lie further from one edge or both than is given, and one just inside the true gap may be missed."]}, "run_times": {"this_property": ["Our DFT code, r²SCAN single point (12 atoms, 72 k-points): 5 s on 4 vCPUs (Intel Xeon 6975P-C).", "Our DFT code, HSE06 single point (12 atoms, 108 k-points): 17 s on 16 vCPUs (AMD EPYC).", "Our DFT code, r²SCAN single point with band energies (12 atoms, 192 k-points, bands at 4 k-points): 6 s on 4 vCPUs (AMD EPYC 9R45).", "Our DFT code, r²SCAN DFPT Γ-point phonons, permittivity and Born charges with their ground state (12 atoms, 5×5×5 k-mesh, further k-points of its own for the field's response): 95 s on 4 vCPUs (Intel Xeon 6975P-C).", "pydefect, finite-size charge corrections, 13 runs: 2 to 5 s each on 4 vCPUs, summing to 35 s.", "Its runs, timed or not, include those on the perfect crystal, and the semilocal search for the defect's structures."]}}